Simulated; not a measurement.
{"material": "amorphous Ta₆₃La₃₇ oxide", "family": "amorphous high-κ oxides", "design": {"base": "Ta", "second": "La", "second_percent": 37, "third": null, "third_percent": 0, "fourth": null, "fourth_percent": 0, "nitrogen": 0}, "nominal_atomic_percent": {"La": 11.82, "O": 68.05, "Ta": 20.13}, "method": "One cell of this glass, which learned potentials quenched from the melt and DFT then relaxed. One cell's values scatter about the glass's. Springs kept the hot anions from pairing. So fast a quench leaves more disorder than a real glass has, and the composition may really crystallise or unmix. VASP then calculated the cells in r²SCAN+rVV10 at one k-point, without spin. A cell counts as relaxed if no force is over 0.15 eV/Å. A learned potential proposes how the ions follow a strain or a field, and directions in which it slides are pinned. That can leave one cell's modulus a fifth too high. The moduli are Voigt's averages, an upper bound. Neighbours are counted within 1.32 times the cation's usual distance to its three nearest anions, and their means are over the cations. The mean bond length averages each kind of bond's median. The formation energy is from the elements' crystals and molecules, whose runs had their own cutoff and k-meshes, with no correction. The electrons' responses are plain r²SCAN's. The spectrum is of independent electrons on a finer mesh, with the empty bands raised by HSE06's shift. Tauc's line is fitted where α is 30,000 to 200,000 per cm, and no gap is given where it ends well below the cells' lowest transitions. The index is at 633 nm, from ε∞ in a finite field, with that spectrum's dispersion.", "check_against_measurements": {"summary": "Against measurements on dense films and bulk glasses of oxides and oxynitrides, this method's mean error, and its root-mean-square error in a change, were: density 1% low and 5% (45 cases); Young's modulus 18% low and 21% (29 cases); index 1% high and 3% (34 cases); dielectric constant κ 3% low and 37% (76 cases); Tauc gap 13% low and 23% (31 cases, and 1 with no value). Over amorphous materials of all sorts, they were 1% high and 2% for 50 bond lengths, and 1% high and 13% for 53 coordination numbers. No formation energy or thermal conductivity was compared.", "properties": {"density": {"bar": "met", "least_change_taken_as_resolved": "12%"}, "Young's modulus": {"bar": "missed, with an error in a change of 21% (23% among films), against a bar of 11% and 64% for predicting no change", "least_change_taken_as_resolved": "26%"}, "refractive index": {"bar": "missed, with an error in a change of 4.1% among films, against a bar of 3.5% and 19% for predicting no change", "least_change_taken_as_resolved": "7%"}, "dielectric constant κ": {"bar": "missed, with an error in a change of 37% (45% among films), against a bar of 15% and 90% for predicting no change", "least_change_taken_as_resolved": "57%"}, "Tauc gap": {"bar": "missed, with an error in a change of 23%, against a bar of 9% and 39% for predicting no change", "least_change_taken_as_resolved": "26%"}, "mean bond length": {"bar": "missed, with an error in a change of 2.7% among films, against a bar of 2% and 22% for predicting no change", "least_change_taken_as_resolved": "4%"}, "mean coordination number": {"bar": "missed, with an error in a change of 13% (15% among films), against a bar of 10% and 69% for predicting no change", "least_change_taken_as_resolved": "17%"}}}, "known_limit": "In the comparison with measurements, five of nine films with much La or Zr had a calculated κ of 1.6 to 1.8 times the measured one, though two of LaLuO₃ had a third too little. So a rise in κ that comes from adding either may not be real.", "atoms_in_the_cell": {"La": 12, "O": 68, "Ta": 20}, "density_g_per_cm3": 7.423, "youngs_modulus_gpa": 81.842, "mean_coordination": 6.438, "mean_bond_length_angstrom": 2.194, "formation_energy_ev_per_atom": -3.342, "static_dielectric_constant": 22.222, "refractive_index": 2.099, "tauc_gap_ev": 4.974, "bulk_modulus_gpa": 75.468, "shear_modulus_gpa": 31.018, "electronic_dielectric_constant": 4.249, "hse06_gap_between_levels_at_gamma_ev": 4.873, "failures": [], "structure_from_the_learned_potential": {"cubic_cell_side_angstrom": 11.417, "positions_angstrom": {"La": [[3.11, 7.427, 0.312], [2.728, 10.975, 10.059], [8.678, 1.284, 10.137], [5.972, 3.832, 0.399], [6.463, 8.083, 0.758], [10.116, 4.226, 0.919], [4.812, 9.553, 6.781], [2.12, 3.46, 9.554], [2.01, 6.231, 6.873], [8.718, 11.096, 5.862], [7.708, 3.114, 7.042], [10.536, 9.448, 1.995]], "O": [[6.258, 3.219, 4.971], [8.437, 8.134, 2.21], [5.205, 2.582, 7.41], [4.968, 10.888, 8.752], [6.325, 2.009, 10.325], [11.223, 11.045, 6.538], [3.254, 9.705, 4.809], [0.721, 3.041, 0.304], [2.768, 5.901, 2.299], [1.304, 1.928, 6.973], [8.508, 2.533, 0.728], [6.994, 1.492, 2.706], [8.843, 6.72, 8.044], [9.0, 4.824, 3.281], [3.49, 5.259, 8.761], [0.457, 7.312, 1.254], [9.918, 1.925, 7.974], [9.653, 0.11, 0.95], [0.062, 6.999, 8.526], [8.917, 4.351, 8.845], [7.315, 1.047, 8.088], [2.212, 9.282, 2.069], [3.475, 3.344, 0.341], [2.818, 3.955, 6.204], [6.971, 9.313, 5.755], [9.144, 11.123, 3.487], [0.092, 4.741, 2.779], [10.197, 2.422, 2.805], [0.338, 3.388, 5.028], [3.825, 7.509, 7.403], [3.678, 1.672, 9.499], [6.649, 6.301, 2.931], [10.352, 8.706, 10.951], [6.378, 0.445, 5.383], [5.089, 3.985, 2.564], [3.995, 2.166, 4.952], [0.457, 4.463, 8.121], [1.105, 8.567, 6.46], [11.014, 6.322, 6.169], [5.716, 5.083, 7.066], [2.401, 0.683, 0.781], [2.116, 2.726, 3.168], [6.303, 7.66, 7.694], [5.063, 6.11, 0.918], [8.444, 9.421, 7.946], [4.597, 0.05, 3.194], [1.452, 6.909, 4.5], [4.38, 5.494, 4.745], [1.629, 8.645, 10.34], [6.391, 5.355, 9.627], [4.59, 7.929, 2.994], [8.058, 6.737, 5.244], [7.84, 10.469, 10.675], [1.53, 5.905, 10.716], [2.563, 10.669, 7.304], [8.987, 2.133, 5.106], [4.683, 9.582, 0.988], [10.151, 10.969, 9.235], [4.804, 7.58, 10.076], [1.015, 1.012, 9.525], [9.571, 8.775, 5.777], [9.502, 4.411, 6.183], [1.679, 0.599, 4.762], [10.145, 5.926, 10.53], [10.462, 7.207, 3.507], [7.949, 5.306, 0.319], [0.313, 9.574, 4.186], [7.918, 7.779, 10.268]], "Ta": [[7.874, 7.99, 6.748], [4.717, 5.761, 2.87], [3.848, 9.652, 2.742], [4.767, 3.977, 5.914], [4.954, 6.434, 8.604], [2.185, 2.421, 1.293], [1.667, 10.334, 5.715], [10.012, 3.541, 4.465], [8.403, 6.643, 3.438], [10.326, 5.384, 7.724], [0.284, 7.255, 10.358], [0.023, 0.907, 7.93], [5.629, 1.392, 4.067], [11.183, 8.034, 5.199], [2.016, 2.408, 5.137], [9.06, 9.505, 9.758], [8.208, 5.916, 9.957], [0.971, 6.323, 2.79], [8.881, 1.153, 2.277], [5.432, 1.305, 8.804]]}}, "structure_relaxed_by_dft": {"cubic_cell_side_angstrom": 11.255, "positions_angstrom": {"La": [[3.449, 6.706, 0.171], [3.036, 10.224, 9.361], [8.842, 1.119, 10.182], [6.162, 3.174, 0.698], [6.182, 9.016, 0.503], [10.256, 4.292, 0.844], [4.801, 9.535, 6.022], [2.269, 2.972, 9.257], [2.031, 6.07, 6.623], [8.51, 10.987, 5.792], [7.881, 3.121, 6.791], [9.938, 9.292, 2.02]], "O": [[6.206, 3.248, 5.055], [7.811, 7.927, 2.131], [5.469, 2.73, 7.594], [5.197, 10.551, 8.19], [6.427, 1.503, 10.286], [11.021, 10.982, 6.301], [2.981, 9.758, 4.216], [0.754, 2.715, 0.242], [2.876, 5.792, 2.365], [1.273, 1.839, 6.952], [8.558, 2.522, 0.834], [7.019, 1.589, 2.675], [8.858, 7.202, 8.214], [8.772, 4.823, 3.146], [3.36, 5.576, 9.125], [10.928, 7.241, 1.296], [10.03, 2.009, 8.264], [9.646, 0.218, 1.093], [0.417, 6.873, 8.607], [8.606, 4.598, 8.505], [7.51, 1.059, 7.84], [2.049, 8.354, 1.925], [3.494, 2.549, 0.415], [2.867, 3.69, 6.779], [7.018, 9.069, 5.267], [8.932, 10.98, 3.485], [0.044, 4.982, 2.839], [10.477, 2.544, 2.718], [0.66, 3.801, 5.048], [3.578, 7.678, 7.293], [3.844, 1.316, 9.155], [6.103, 6.023, 3.413], [10.294, 8.675, 10.575], [6.147, 0.407, 5.261], [4.977, 3.218, 2.778], [3.925, 2.085, 5.085], [0.475, 4.342, 8.15], [1.143, 8.589, 6.251], [10.913, 6.4, 6.321], [5.242, 5.353, 6.989], [2.032, 0.14, 1.664], [2.202, 2.814, 3.13], [6.096, 7.758, 7.4], [5.05, 5.229, 1.07], [7.881, 9.572, 7.758], [4.532, 0.211, 2.897], [1.24, 6.877, 4.285], [3.799, 4.968, 4.744], [1.872, 8.272, 10.341], [6.193, 5.566, 9.413], [4.741, 8.584, 2.263], [7.87, 6.436, 5.353], [7.851, 10.26, 10.5], [1.272, 5.816, 0.252], [2.711, 10.605, 6.797], [9.056, 2.261, 4.699], [3.989, 10.076, 0.332], [10.023, 10.628, 8.86], [4.844, 7.901, 9.946], [1.248, 0.586, 9.353], [9.493, 8.761, 6.017], [9.625, 4.428, 6.043], [1.369, 0.825, 4.567], [10.068, 5.775, 10.112], [9.783, 7.32, 3.691], [7.899, 4.989, 0.262], [0.158, 9.473, 4.001], [7.734, 7.733, 10.411]], "Ta": [[7.753, 7.901, 6.569], [4.564, 5.042, 2.952], [3.302, 9.814, 2.152], [4.71, 3.82, 6.119], [4.778, 6.678, 8.451], [2.061, 2.015, 1.444], [1.531, 10.31, 5.362], [10.148, 3.826, 4.298], [7.978, 6.535, 3.428], [10.334, 5.486, 7.952], [0.32, 7.247, 10.486], [0.036, 0.709, 7.914], [5.47, 1.468, 3.888], [10.948, 7.952, 5.146], [1.996, 2.458, 5.198], [8.829, 9.146, 9.339], [7.954, 5.899, 9.913], [1.09, 6.528, 2.452], [8.978, 1.353, 2.467], [5.673, 1.083, 8.598]]}}, "run_times": ["melt and quench on the learned potential PET-MAD-S 1.6 (with VASP's single points, to correct its pressure), 6 runs (100 to 101 atoms): 6,439 to 9,355 s each on 4 vCPUs (AMD EPYC).", "r²SCAN+rVV10 relaxation in VASP, 6 runs (100 to 101 atoms): 760 to 5,413 s each on 16 vCPUs (AMD EPYC, Intel Xeon).", "r²SCAN response to a field in VASP, 4 runs (100 atoms): 2,301 to 4,001 s each on 16 vCPUs (AMD EPYC).", "r²SCAN+rVV10 force constants in VASP, 4 runs (100 atoms): 1,024 to 2,137 s each on 16 vCPUs (AMD EPYC).", "r²SCAN+rVV10 elastic constants in VASP, 6 runs (100 to 101 atoms): 1,182 to 2,863 s each on 16 vCPUs (AMD EPYC, Intel Xeon).", "HSE06 levels in VASP, 4 runs (100 atoms): 343 to 599 s each on 16 vCPUs (AMD EPYC, Intel Xeon).", "r²SCAN optical spectrum in VASP, 4 runs (100 atoms): 836 to 1,903 s each on 16 vCPUs (AMD EPYC, Intel Xeon)."]}